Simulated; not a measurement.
{"material": "amorphous SiO₂/largely crystalline HfO₂ with an oxide layer of 50% Ba and 50% Sc", "family": "dipole layers between amorphous silica and largely crystalline hafnia", "design": {"dopant": "Sc", "codopant": "Ba", "share": 50}, "added_cations_1e14_per_cm2": {"Ba": 3.63, "Sc": 3.63}, "method": "Learned potentials made this structure. NEP89 quenched the two films, and PET-MAD relaxed them, and then, with every mass set to 25 u, melted the middle of the stack at 5000 K, held it at 3200 K for 4.5 ps, cooled it to 1400 K in 9 ps and then to 100 K, and relaxed it. r²SCAN at 500 eV (PAW, Γ point, dipole correction) then relaxed it for up to 12 steps, towards 0.12 eV/Å. Atoms tagged 0 stayed where the potentials put them, and those tagged 2 moved as one body. The undoped stacks' and crystalline oxides' values were calculated beforehand in the DFT code, with the same PAW files. A threshold shift is the vacuum step of a blank, which is the same stack with a layer of HfO₂, less this stack's.", "check_against_measurements": "This method missed its check: for six elements, differences between mean shifts were 0.32 V off, where 0.25 was allowed and predicting no change gives 0.44. That supports a large change's direction, and not its size. The other quantities are unchecked. No measured shift was compared for Ba. Measured with Sc alone, in other stacks: −0.05 V for a whole film of its oxide, with fixed charge taken out (Adachi et al., ECS Transactions 11(4), 157, 2007).", "limits": "There is no silicon channel, gate metal or fixed charge, and the layer was put at the interface by hand. The potentials have no explicit long-range electrostatics. PET-MAD's energies favour large dipoles more than r²SCAN's do, so it probably exaggerates differences between layers. The slab's free faces can set its gap. The melt's height is fixed by an assumed volume for each oxide, which the added thickness mostly repeats.", "note": "This is one small glass. Its step scatters from glass to glass by 0.6 to 1.2 V, depending on the layer, so only the mean of many is a prediction. A state's shares are as the DFT code divides it among the atoms, and another division would give other shares.", "zero_of_the_shifts": "The blank only adds HfO₂ to HfO₂, which should shift nothing, yet its vacuum step lies 0.26 ± 0.05 V from that of the stack with no layer, for an unknown cause. So the zero of these shifts is unsure by about that much, and those from the blank were mostly more negative than the measured ones.", "threshold_shift_of_all_cells_V": {"mean": -0.88, "standard_error": 0.081, "cells": 128, "mean_from_the_stack_with_no_layer": -0.615}, "r2SCAN": {"vacuum_step_hafnia_less_silica_eV": 0.388, "slab_gap_eV": 3.503, "highest_filled_state_shares": {"Si": 0.0, "O": 0.94, "Hf": 0.05, "Sc": 0.0, "Ba": 0.0}, "lowest_empty_state_shares": {"Si": 0.17, "O": 0.67, "Hf": 0.01, "Sc": 0.05, "Ba": 0.1}, "threshold_shift_V": -1.35, "largest_force_left_eV_per_angstrom": 0.393, "dopants": {"Ba": {"effective_coordination_number": 5.84, "oxygen_bond_angstrom": 2.756, "share_of_its_oxygens_on_Si": 0.65, "share_of_its_oxygens_on_Hf": 0.35}, "Sc": {"effective_coordination_number": 4.82, "oxygen_bond_angstrom": 2.09, "share_of_its_oxygens_on_Si": 0.5, "share_of_its_oxygens_on_Hf": 0.5}}, "Si_O_Si_bridges": 44, "oxygens_on_one_Si": 10, "O_O_bonds": 0}, "structure_from_the_learned_potentials": {"cell_angstrom": [10.5, 10.5, 29.0], "elements": "Si O Si O O Si Si O Si O O O O Si O Si O O O O Si O Si O O Si Si Si O O O O Si O O Si O O O Si O O O Si O Si O O O O O O O Si Si O O O O O O O Si Si Si O Si O O Si O O Hf Hf Hf Hf Hf O O O Hf Hf O Hf Hf O O O O O O Hf O O O O O O Hf Hf O Hf O O O O O O Hf O O O Hf O Hf O Hf Hf O O O O O Hf O Hf O O O O O Hf Hf O Hf Hf O O O O O O O O O O O O Sc O O Ba Sc Sc O Ba Ba O O O Sc Ba", "tags": "111100101001000000000101111000010101001010100010101100110001111111110011222122222111221121121212111112121112121222121121221212121221122121112122111111111111111111", "positions_angstrom": [[7.807, 5.068, 8.833], [4.232, 2.15, 12.195], [0.748, 0.283, 11.868], [5.142, 8.256, 12.008], [0.617, 8.298, 5.673], [5.634, 7.336, 8.354], [4.189, 3.75, 12.548], [6.863, 6.361, 8.803], [5.008, 8.266, 13.628], [8.092, 10.269, 7.75], [0.619, 5.64, 5.809], [5.046, 8.041, 9.638], [3.835, 1.949, 5.183], [0.667, 4.243, 6.639], [4.625, 6.351, 7.528], [8.202, 0.136, 6.155], [4.425, 3.103, 7.424], [7.179, 9.641, 5.343], [0.771, 4.534, 8.237], [8.822, 2.155, 8.384], [4.677, 1.736, 8.263], [7.539, 4.208, 10.161], [8.435, 2.931, 7.017], [2.574, 8.896, 9.592], [5.562, 4.291, 11.885], [2.079, 5.987, 11.637], [3.58, 1.156, 11.128], [1.352, 7.004, 6.269], [7.817, 1.752, 6.032], [5.42, 7.312, 5.182], [9.778, 3.491, 6.317], [9.235, 7.878, 13.404], [3.579, 0.453, 5.826], [7.71, 2.664, 12.208], [2.006, 3.444, 6.206], [3.897, 8.509, 10.742], [9.753, 10.49, 5.675], [1.272, 7.04, 7.902], [3.05, 7.21, 11.317], [5.799, 8.831, 5.748], [0.393, 10.148, 10.369], [2.869, 7.014, 5.72], [1.108, 9.914, 13.12], [7.788, 0.97, 8.798], [6.238, 1.427, 8.587], [0.658, 9.84, 6.171], [9.275, 5.716, 8.862], [2.009, 0.063, 5.616], [10.483, 7.771, 9.68], [0.725, 9.852, 7.78], [8.012, 0.638, 10.37], [7.968, 0.034, 12.96], [3.978, 0.544, 7.404], [3.627, 3.347, 6.029], [0.043, 7.029, 13.916], [10.007, 1.391, 11.98], [5.976, 8.555, 7.341], [4.214, 4.76, 5.43], [7.401, 4.099, 7.54], [0.73, 7.798, 15.167], [6.592, 8.184, 14.142], [3.785, 1.854, 9.629], [7.175, 4.171, 11.763], [0.367, 6.179, 9.054], [8.368, 1.191, 11.937], [2.919, 4.602, 11.955], [0.998, 9.013, 9.298], [7.788, 5.445, 12.52], [4.566, 9.791, 5.265], [4.319, 6.324, 5.925], [1.979, 1.31, 11.407], [1.136, 5.575, 10.376], [6.811, 4.39, 22.287], [9.398, 2.637, 23.385], [4.148, 9.639, 23.378], [4.608, 5.366, 15.287], [9.401, 9.636, 23.383], [8.252, 0.89, 23.811], [5.402, 6.138, 21.802], [2.68, 6.139, 21.998], [1.564, 4.39, 22.289], [5.321, 6.016, 19.749], [3.496, 5.134, 16.851], [10.398, 2.495, 19.686], [9.398, 6.135, 23.385], [5.442, 4.392, 23.762], [1.367, 4.341, 20.106], [1.343, 0.938, 20.08], [0.192, 7.892, 23.751], [4.073, 7.678, 19.427], [9.37, 4.241, 19.694], [1.565, 7.89, 22.282], [3.566, 10.148, 18.625], [8.25, 4.39, 23.813], [4.17, 9.532, 14.189], [0.191, 4.385, 23.759], [9.073, 6.578, 18.617], [9.101, 0.975, 20.204], [2.503, 8.04, 18.213], [1.969, 0.916, 17.889], [4.16, 3.822, 14.148], [6.814, 7.884, 22.283], [1.104, 9.456, 18.088], [2.678, 2.642, 22.001], [6.488, 0.602, 19.969], [6.445, 6.076, 18.002], [8.365, 7.642, 16.171], [0.153, 2.632, 21.803], [2.757, 4.031, 18.3], [7.932, 6.136, 21.991], [6.573, 7.892, 20.07], [5.399, 2.648, 21.802], [6.815, 0.89, 22.283], [2.677, 9.64, 21.99], [10.452, 9.838, 19.706], [5.441, 0.891, 23.75], [7.912, 0.619, 18.472], [5.198, 9.557, 19.653], [8.252, 7.882, 23.811], [1.052, 2.883, 17.966], [7.927, 2.641, 21.997], [3.001, 7.893, 23.808], [3.527, 2.265, 17.814], [4.148, 2.641, 23.388], [1.021, 7.886, 20.14], [1.562, 0.889, 22.284], [8.777, 9.214, 18.85], [3.001, 0.888, 23.809], [6.528, 5.182, 15.326], [0.15, 9.641, 21.798], [5.442, 7.89, 23.754], [7.524, 7.842, 18.078], [7.842, 4.488, 18.398], [3.001, 4.393, 23.818], [4.15, 6.14, 23.387], [0.164, 5.97, 19.735], [5.4, 9.635, 21.795], [6.756, 4.61, 20.149], [6.313, 9.526, 17.908], [3.968, 4.669, 19.661], [0.157, 6.135, 21.804], [10.096, 0.983, 18.066], [0.192, 0.884, 23.757], [7.924, 9.637, 22.001], [4.278, 6.893, 14.121], [3.149, 8.312, 16.45], [7.637, 2.558, 17.906], [1.1, 6.466, 12.83], [2.225, 9.29, 14.948], [9.202, 4.667, 16.887], [4.061, 10.157, 11.095], [0.99, 2.188, 9.214], [10.078, 6.412, 16.649], [8.178, 9.369, 14.753], [1.248, 6.272, 18.006], [4.932, 0.649, 16.192], [7.747, 8.102, 11.304], [9.833, 5.741, 14.652], [7.987, 0.216, 16.144], [2.117, 0.511, 15.953], [7.827, 6.278, 14.433], [9.665, 2.395, 15.9]]}, "structure_after_r2SCAN": {"cell_angstrom": [10.5, 10.5, 29.0], "elements": "Si O Si O O Si Si O Si O O O O Si O Si O O O O Si O Si O O Si Si Si O O O O Si O O Si O O O Si O O O Si O Si O O O O O O O Si Si O O O O O O O Si Si Si O Si O O Si O O Hf Hf Hf Hf Hf O O O Hf Hf O Hf Hf O O O O O O Hf O O O O O O Hf Hf O Hf O O O O O O Hf O O O Hf O Hf O Hf Hf O O O O O Hf O Hf O O O O O Hf Hf O Hf Hf O O O O O O O O O O O O Sc O O Ba Sc Sc O Ba Ba O O O Sc Ba", "tags": "111100101001000000000101111000010101001010100010101100110001111111110011222122222111221121121212111112121112121222121121221212121221122121112122111111111111111111", "positions_angstrom": [[7.736, 5.017, 8.862], [3.944, 2.137, 12.286], [0.732, 0.167, 11.805], [5.171, 8.348, 11.85], [0.617, 8.298, 5.673], [5.634, 7.336, 8.354], [4.02, 3.74, 12.59], [6.863, 6.361, 8.803], [5.047, 8.128, 13.448], [8.092, 10.269, 7.75], [0.619, 5.64, 5.809], [4.975, 8.126, 9.533], [3.835, 1.949, 5.183], [0.667, 4.243, 6.639], [4.625, 6.351, 7.528], [8.202, 0.136, 6.155], [4.425, 3.103, 7.424], [7.179, 9.641, 5.343], [0.771, 4.534, 8.237], [8.822, 2.155, 8.384], [4.677, 1.736, 8.263], [7.363, 4.072, 10.119], [8.435, 2.931, 7.017], [2.462, 8.901, 9.608], [5.466, 4.152, 11.968], [2.142, 6.042, 11.564], [3.439, 1.204, 11.062], [1.352, 7.004, 6.269], [7.817, 1.752, 6.032], [5.42, 7.312, 5.182], [9.778, 3.491, 6.317], [9.281, 7.826, 13.254], [3.579, 0.453, 5.826], [7.689, 2.554, 12.173], [2.006, 3.444, 6.206], [3.858, 8.576, 10.664], [9.753, 10.49, 5.675], [1.272, 7.04, 7.902], [3.15, 7.165, 11.159], [5.799, 8.831, 5.748], [0.209, 10.033, 10.4], [2.869, 7.014, 5.72], [1.268, 9.797, 13.0], [7.788, 0.97, 8.798], [6.238, 1.427, 8.587], [0.658, 9.84, 6.171], [9.25, 5.547, 9.054], [2.009, 0.063, 5.616], [10.345, 7.774, 9.531], [0.725, 9.852, 7.78], [8.014, 0.602, 10.361], [7.813, -0.132, 12.913], [3.978, 0.544, 7.404], [3.627, 3.347, 6.029], [0.046, 6.961, 13.8], [9.932, 1.209, 12.156], [5.976, 8.555, 7.341], [4.214, 4.76, 5.43], [7.401, 4.099, 7.54], [0.684, 7.678, 15.1], [6.617, 7.892, 13.926], [3.876, 1.915, 9.662], [7.058, 4.039, 11.742], [0.32, 6.215, 9.004], [8.285, 1.038, 11.958], [2.814, 4.552, 11.782], [0.9, 9.051, 9.258], [7.81, 5.286, 12.394], [4.566, 9.791, 5.265], [4.319, 6.324, 5.925], [1.805, 1.309, 11.222], [1.085, 5.684, 10.362], [6.806, 4.003, 22.028], [9.393, 2.25, 23.126], [4.143, 9.252, 23.119], [4.38, 5.558, 15.297], [9.395, 9.25, 23.124], [8.246, 0.503, 23.552], [5.397, 5.751, 21.543], [2.675, 5.752, 21.738], [1.559, 4.003, 22.03], [5.267, 5.603, 19.51], [3.549, 4.801, 16.886], [10.408, 2.096, 19.442], [9.392, 5.749, 23.125], [5.437, 4.006, 23.502], [1.344, 3.962, 19.853], [1.361, 0.537, 19.824], [0.186, 7.505, 23.492], [4.035, 7.274, 19.24], [9.391, 3.838, 19.312], [1.559, 7.503, 22.022], [3.562, 9.672, 18.339], [8.245, 4.003, 23.554], [4.331, 9.366, 14.209], [0.186, 3.998, 23.5], [9.028, 6.188, 18.378], [9.109, 0.591, 19.948], [2.505, 7.62, 17.996], [2.016, 0.509, 17.694], [3.816, 3.99, 14.148], [6.808, 7.498, 22.024], [1.133, 9.057, 17.82], [2.672, 2.255, 21.742], [6.466, 0.224, 19.706], [6.384, 5.719, 17.745], [8.32, 7.364, 15.963], [0.148, 2.245, 21.544], [2.793, 3.602, 18.209], [7.927, 5.749, 21.732], [6.555, 7.514, 19.809], [5.393, 2.261, 21.543], [6.809, 0.503, 22.024], [2.672, 9.253, 21.731], [10.465, 9.434, 19.444], [5.435, 0.504, 23.491], [7.914, 0.248, 18.247], [5.192, 9.168, 19.408], [8.246, 7.496, 23.552], [1.088, 2.487, 17.714], [7.922, 2.254, 21.737], [2.996, 7.506, 23.549], [3.586, 1.847, 17.731], [4.143, 2.254, 23.128], [1.021, 7.497, 19.866], [1.557, 0.502, 22.024], [8.786, 8.841, 18.588], [2.996, 0.501, 23.55], [6.259, 5.135, 15.076], [0.145, 9.254, 21.538], [5.437, 7.503, 23.495], [7.472, 7.478, 17.892], [7.802, 4.138, 18.132], [2.995, 4.006, 23.559], [4.144, 5.753, 23.128], [0.135, 5.581, 19.484], [5.395, 9.248, 21.536], [6.76, 4.25, 19.874], [6.304, 9.156, 17.654], [3.957, 4.224, 19.61], [0.152, 5.748, 21.545], [10.126, 0.59, 17.829], [0.186, 0.498, 23.498], [7.919, 9.25, 21.742], [4.152, 6.81, 13.726], [3.246, 7.538, 16.188], [7.643, 2.202, 17.64], [1.211, 6.53, 12.767], [2.372, 8.951, 14.766], [8.98, 4.424, 16.451], [3.924, 10.2, 11.082], [0.215, 3.245, 10.411], [10.03, 6.118, 16.436], [8.159, 9.09, 14.652], [1.17, 5.91, 17.75], [5.056, 0.635, 15.999], [7.783, 8.081, 11.194], [9.875, 5.599, 14.391], [7.995, -0.04, 15.987], [2.296, 0.114, 15.774], [7.762, 6.027, 14.344], [9.705, 2.074, 15.737]]}, "run_times": ["melt and quench of 2 cells with the learned potential PET-MAD, 64 runs (162 atoms): 1,989 to 7,762 s each on 4 vCPUs (AMD EPYC, Intel Xeon).", "r²SCAN relaxation, 128 runs (162 atoms): 109 to 644 s each on 16 vCPUs (AMD EPYC, Intel Xeon).", "HSE06 single point, 4 runs (162 atoms): 524 to 730 s each on 16 vCPUs (AMD EPYC)."]}